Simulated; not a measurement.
{"formula": "Li3In3RhO8", "space_group": "R-3m", "property": "magnetic ground state among collinear orders", "method": {"name": "r²SCAN", "program": "dft", "known_error": "On insulators without a U in our tests, it told rightly whether a magnet has a net moment or is an antiferromagnet in 124 of 135, missed measured ordered moments by 0.4 μB on average, and gave an order to 9 of 22 that really have none. Its competing phases and elements may have used any of our builds. Put on one zero, their energies agreed within 0.13 meV per atom in nine of ten, but about one magnetic run in fifty ended in another state."}, "notes": ["The moments are spins alone, and a site's is that within a sphere whose radius is about 0.4 of its atom's shortest bond. That holds only a third to three quarters of a 4d or 5d ion's spin.", "A label such as O2 counts that element's sites, in the structure's order."], "caution": "Some of these results are doubtful; see the notes after them.", "values": {"magnetic_order": "ferromagnetic", "kind_of_order_is_decided_in_this_method": true, "net_moment_μB_per_formula_unit": 1.0, "magnetisation_T": 0.069, "site_moments_μB": {"Rh": 0.58, "O2": 0.03}, "list_of_orders": [{"order": "parallel spins", "energy_meV_per_magnetic_atom": 0}, {"order": "spins opposed in all of the Rh–Rh pairs at 6.10 Å", "energy_meV_per_magnetic_atom": 1.2}, {"order": "spins opposed in 1/3 of the Rh–Rh pairs at 6.10 Å", "energy_meV_per_magnetic_atom": 1.4}, {"order": "spins opposed in 2/3 of the Rh–Rh pairs at 6.10 Å", "energy_meV_per_magnetic_atom": 2.0}]}, "structure": {"cell": {"a": 6.332, "c": 14.633}, "sites": [["Li", "9d", 0.5, 0, 0.5], ["In", "9e", 0.5, 0, 0], ["Rh", "3a", 0, 0, 0], ["O", "6c", 0, 0, 0.2541], ["O", "18h", 0.1533, 0.8467, 0.0753]], "relaxed_in": "r²SCAN", "starting_structure": "a calculated one from the Alexandria database"}, "ground_state": {"method": "r²SCAN", "program": "dft", "energy_above_hull_meV_per_atom": 63}, "notes_on_the_results": {"notes": ["By their coarse meshes of k-points, the list's energies can be several meV off.", "This is the lowest state found from five collinear starts. The list's distances and energies, per Rh, are from rougher runs with fewer k-points, on the structure relaxed from parallel spins. With the full k-points, and relaxed only where that promised a gain, the best other state lies 1.2 meV per Rh higher. The list leaves out the state without moments, which lies at +254.", "Without a U, the gap in r²SCAN of a compound with moments on an open d shell can be several times too narrow.", "The ground state leaves out spin–orbit coupling, which is strong on Rh, and can change or remove the moments, and with them the order and any gap."]}}